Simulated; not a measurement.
{"formula": "Nb2RuSi2", "space_group": "P4/mbm", "property": "plasma frequency and Fermi velocity", "method": {"name": "r²SCAN", "program": "The DFT code and BoltzTraP2 26.3.1", "known_error": "In our tests on 28 metals, its plasma frequencies missed the measured ones by 13% in the median and were mostly too high, most of all in the magnets Fe and FeSn, at 1.7 and 2.6 times the measured."}, "notes": ["BoltzTraP2 interpolated the bands from 336 irreducible k-points. The sums over the Fermi surface are at 300 K, without spin–orbit coupling. The plasma frequency is Drude's, unscreened. All electrons are taken to have one mean free path λ, which isn't calculated. Correlations that make electrons heavier are left out."], "caution": "Some of these results are doubtful; see the notes after them.", "values": {"plasma_frequency_eV": 1.2, "rms_fermi_velocity_1e5_m_per_s": 2.35, "resistivity_times_mean_free_path_1e-16_ohm_m2": 86.6, "lowest_plasma_frequency_eV": 1.15, "highest_plasma_frequency_eV": 1.22, "resistivity_times_mean_free_path_along_best_axis_1e-16_ohm_m2": 86.4, "resistivity_times_mean_free_path_along_worst_axis_1e-16_ohm_m2": 86.8}, "structure": {"cell": {"a": 6.09, "c": 4.079}, "sites": [["Nb", "4g", 0.1598, 0.6598, 0], ["Ru", "2b", 0, 0, 0.5], ["Si", "4h", 0.3611, 0.8611, 0.5]], "relaxed_in": "r²SCAN", "starting_structure": "a calculated one from the Alexandria database"}, "ground_state": {"method": "r²SCAN", "program": "dft", "energy_above_hull_meV_per_atom": 56, "magnetic_order": "none"}, "notes_on_the_results": {"notes": ["The plasma frequency is 1.22 eV in the ab plane and 1.15 along c, with a root mean square of 1.20. On their own k-mesh, these sums have 0.15 states per eV and atom at the Fermi level.", "The resistivity times λ is 86.4 × 10⁻¹⁶ Ω m² in the ab plane and 86.8 along c, with a harmonic mean of 86.6.", "In this method it has few carriers, whose number rests on a slight overlap of the bands, so these figures are only rough."]}, "run_times": {"this_property": ["r²SCAN single point with band energies (10 atoms, 300 k-points, bands at 64 k-points): 14 s on 4 vCPUs (AMD EPYC).", "r²SCAN single point with band energies, 4 runs (10 atoms, 300 k-points): from 8 s (bands at 150 k-points) to 10 s (bands at 320 k-points) on 16 vCPUs (AMD EPYC), summing to 35 s.", "BoltzTraP2, band interpolation and Boltzmann transport, 3 runs (10 atoms, 5 bands): from 4 s (64 irreducible k-points) to 6 s (336 irreducible k-points) on 4 vCPUs (Intel Xeon), summing to 14 s.", "Together these used 11 vCPU-minutes."]}}